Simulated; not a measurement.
{"subject": "Segregation of Si in place of Cu to the (101)[010] symmetric tilt boundary of CuAl2 (θ phase)", "series": ["Guests in place of Cu at the (101)[010] symmetric tilt boundary of CuAl2 (θ phase), in which the guest changes", "Si in place of Cu at the grain boundaries of CuAl2 (θ phase), in which the boundary changes"], "method": "Plane-wave PAW r²SCAN, at a cutoff of 450 eV, with no spin–orbit coupling, zero-point energy or entropy. The periodic cell has 168 sites and one guest for every 0.92 nm² of the boundary, 9.8 Å from its images. Its size is fixed, and its second boundary, whose atoms are held, is 13.3 Å away. The learned potential PET-MAD proposed forms at the boundary from 24 starts. r²SCAN relaxed 2 of those forms, mostly the likeliest to be lowest. The perfect crystal, in a cell of 96 sites, was searched likewise. Throughout, the perfect crystal included, the guest replaces one Cu atom. It may prefer another sort of site, which isn't compared here. A guest beside a vacancy wasn't tried, and a large one may lie lower there. Relaxations ran to 0.015 eV/Å, looser than the program's default, on 4 k-points with a Gaussian smearing of 0.25 eV. Each energy is a single point on 23 k-points, at a smearing of 0.15 eV, with a search for lower electronic states, extrapolated to no smearing. In those the program solves a few k-points and interpolates to the rest, which isn't its default, and the search's trials take a coarser mesh. The other cells' meshes are about as dense. The other methods are such single points on r²SCAN's lowest structures, scaled to their own volume of CuAl2: PBEsol (360 eV, lengths × 1.0011) and RPBE (360 eV, lengths × 1.0199). Neighbours are an element's atoms up to 1.25 times as far as its nearest. A Bader charge is left out where the program warned that the basins are ill-defined. A segregation energy is a form's energy less that of the guest's lowest form in the perfect crystal, so a negative one means that the boundary binds it. Whether the guest would dissolve or precipitate isn't tested.", "known_errors": "In our tests on 6 cases in conducting compounds, twice the area moved the lowest segregation energy by 0.03 eV on average (3% of the mean size, and at most 0.05 eV), and the change in the work of separation by 0.02 eV on average (2% of the mean size, and at most 0.03 eV). Harder searches on other potentials found a form over 0.05 eV lower, in the bulk or at the boundary, in 1 of 20 random cases, and on the faces in 1 of 20. The wider cells were of NiAl, RuAl and TiN, the searches were in those, ZrN and TaN, and neither had a silicide or an antisite.", "lab_check": "Too few measurements could be compared to pass or fail our segregation energies in conducting compounds. Against the only one, a loosely measured free energy in NiAl, r²SCAN bound the guest too strongly, by 438% of the measured size.", "clean_boundary": {"method": "r²SCAN", "crystal": "θ phase", "disorientation_deg": 77.37, "energy_J_m2": 0.232, "excess_volume_A": 0.16, "work_of_separation_J_m2": 2.21, "roomiest_hole_radius_A": 1.97, "roomiest_hole_radius_in_the_bulk_A": 1.85, "repeat_in_coincidence_cells": 1, "found_by": "A search of 2,770 trials on interatomic potentials, ranked by the learned PET-MAD, varied the grains' slide, the boundary's number of atoms and its repeat, at the crystal's composition. r²SCAN relaxed the lowest candidates, and this is the lowest of those that ended soundly, or the simplest that ties with it. Another form lies within 3% of its energy."}, "in_the_perfect_crystal": [{"form": "in place of Cu", "r²SCAN": {"site_without_the_guest": {"neighbours": "2 Cu at a mean 2.40 Å and 8 Al at a mean 2.56 Å", "Voronoi_volume_A3": 12.1}, "guest_to_neighbours_A": {"Cu": [2.35, 2.36], "Al": [2.64, 2.64, 2.64, 2.64, 2.64, 2.64, 2.64, 2.64]}, "guest_Voronoi_volume_A3": 13.0, "largest_move_of_the_host_A": 0.09, "guest_Bader_charge_e": -2.14}}], "at_the_boundary": [{"form": "in place of Cu, on the plane", "such_places_per_nm2": 4.34, "r²SCAN": {"site_without_the_guest": {"neighbours": "8 Al at a mean 2.57 Å and 2 Cu at a mean 2.49 Å", "Voronoi_volume_A3": 12.6}, "guest_to_neighbours_A": {"Cu": [2.4, 2.4], "Al": [2.53, 2.55, 2.66, 2.7, 2.71, 2.79, 2.8, 2.8]}, "guest_Voronoi_volume_A3": 13.9, "largest_move_of_the_host_A": 0.24, "segregation_energy_eV": 0.08}}, {"form": "in place of Cu, 2.0 Å from the plane", "such_places_per_nm2": 8.67, "r²SCAN": {"site_without_the_guest": {"neighbours": "8 Al at a mean 2.57 Å and 2 Cu at a mean 2.45 Å", "Voronoi_volume_A3": 12.4}, "guest_to_neighbours_A": {"Cu": [2.35, 2.42], "Al": [2.49, 2.58, 2.61, 2.66, 2.7, 2.7, 2.8, 2.94]}, "guest_Voronoi_volume_A3": 13.7, "largest_move_of_the_host_A": 0.32, "segregation_energy_eV": 0.22}}], "lowest_form": {"segregation_energy_eV": {"r²SCAN": 0.08, "PBEsol": 0.1, "RPBE": 0.09}, "agreement": "The methods agree on the sign. In r²SCAN, PBEsol and RPBE the guest prefers the bulk. They span 0.02 eV, or 20% of the largest."}, "cohesion": {"method": "The cell is parted at the weakest cut that was found for the clean boundary (others may be as weak) by 13 Å of vacuum, with a dipole correction, and relaxed. The change in the work of separation is the guest's energy on the faces less that in its lowest form at the boundary (Rice and Wang's measure), so a positive one strengthens it and a negative one embrittles it. This is ideal brittle parting, with no plasticity, and it matters only as far as the guest gathers there. r²SCAN relaxed 2 of the potential's forms on the faces.", "lab_check": "Too few measurements could be compared to pass or fail our changes to cohesion in conducting compounds. r²SCAN had the right sign for 0 of 2 guests that mechanical tests find to strengthen NiAl's boundaries, or for 2 of 2 with the guest left where the cut finds it. No other compound was checked.", "with_the_guest_in_its_lowest_form_on_or_just_under_either_face": {"form": "in place of Cu, in the outermost plane of a face that ends in Al and Cu", "r²SCAN": {"site_without_the_guest": {"neighbours": "6 Al at a mean 2.52 Å and 1 Cu at a mean 2.48 Å"}, "guest_to_neighbours_A": {"Al": [2.49, 2.52, 2.67, 2.68, 2.69, 2.74], "Cu": [2.49]}, "largest_move_of_the_host_A": 0.21, "guest_Bader_charge_e": -1.92, "change_in_work_function_eV": -0.1, "segregation_energy_eV": -0.61}, "change_in_work_of_separation_eV_per_guest": {"r²SCAN": -0.69, "PBEsol": -0.58, "RPBE": -0.52}, "at_this_coverage": {"r²SCAN": {"J_m2": -0.12, "percent_of_the_clean_work": -5.4}}, "agreement": "The methods agree on the sign. In r²SCAN, PBEsol and RPBE it lowers the work of separation of the boundary. They span 0.17 eV, or 25% of the largest."}, "with_the_guest_left_where_that_cut_finds_it": "the same form"}, "structure": {"about": "The lowest form at the boundary, relaxed in r²SCAN, in Å, from the guest outwards. The boundary is normal to z.", "cell": [[9.002, -3.842, 0.0], [6.001, 7.685, 0.0], [0.0, 0.0, 26.559]], "atoms": "Si 0.00 0.00 0.00; Cu 0.10 -1.47 -1.89; Cu 0.10 -1.47 1.90; Al 2.17 1.31 0.00; Al -1.07 2.31 0.01; Al 2.10 -1.64 0.02; Al -2.14 -0.19 -1.64; Al -2.14 -0.20 1.65; Al -0.84 -2.66 0.00; Al 1.04 0.81 -2.47; Al 1.03 0.82 2.47; Al -3.89 1.34 0.00; Al 0.98 3.70 1.56; Al 0.98 3.70 -1.55; Cu -2.88 2.28 -1.95; Cu -2.88 2.28 1.96; Al -0.90 2.28 -3.52; Al -0.90 2.28 3.52; Al -0.86 -0.71 -4.17; Al 4.01 -0.12 1.61; Al 4.02 -0.12 -1.60; Al -0.87 -0.71 4.18; Al -4.01 -1.64 0.01; Cu 3.12 2.30 -1.96; Cu 3.11 2.30 1.97; Al 1.06 -3.92 -1.60; Al -2.04 -3.05 2.37; Al 1.05 -3.93 1.60; Al 2.12 -1.55 3.50; Al -2.04 -3.06 -2.37; Al 2.12 -1.55 -3.50; Cu 0.08 -3.05 -3.79; Cu 3.03 3.81 0.00; Cu 0.08 -3.05 3.80; Cu -2.93 0.78 -3.84; Cu -2.93 0.78 3.85; Cu 3.12 0.78 -3.84; Cu 3.12 0.78 3.85; Al -0.96 5.25 0.00; Al 5.00 2.23 0.02; Al -3.90 -1.56 3.54; Al -3.90 -1.56 -3.54; Al 1.05 0.77 -5.38; Al 1.05 0.77 5.39; Al -2.02 4.60 -2.37; Al -2.02 4.61 2.37; Al -5.03 0.77 -2.37; Al -5.03 0.78 2.38; Al 2.13 3.12 -4.18; Al 2.13 3.13 4.19; Cu -5.94 -0.03 0.00; Cu 0.09 4.61 -3.81; Cu 0.09 4.61 3.81; Cu 6.00 0.00 0.00; Cu -5.88 -1.56 -1.95; Cu -5.88 -1.55 1.96; Cu -2.91 -0.73 -5.71; Cu -2.91 -0.73 5.72; Al -1.95 -3.06 5.37; Al -1.95 -3.07 -5.36; Cu 0.09 3.12 -5.71; Cu 0.08 3.12 5.71; Al 1.04 -2.22 -6.03; Al 1.04 -2.22 6.04; Cu 3.09 -0.73 -5.71; Cu 3.09 -0.73 5.71; Al 2.12 -4.56 -4.17; Al 2.12 -4.56 4.18; Al -1.97 1.62 -6.06; Al -1.96 1.62 6.06; Al 5.13 2.29 -3.51; Al 5.13 2.29 3.51; Al 5.14 -0.73 -4.19; Al 5.14 -0.73 4.20; Cu 0.09 -4.56 -5.70; Cu 0.09 -4.56 5.70; Al -0.86 -0.73 -7.24; Al -0.87 -0.74 7.24; Al -1.96 4.62 -5.37; Al -1.95 4.62 5.37; Al -4.97 0.76 -5.38; Al -4.97 0.76 5.38; Al 4.05 1.62 -6.05; Al 4.05 1.63 6.06; Cu 0.08 1.61 -7.58; Cu 0.08 1.61 7.58; Al -4.97 -2.23 -6.06; Al -4.96 -2.23 6.06; Al 2.13 3.11 -7.24; Al 2.13 3.12 7.24; Al 2.13 0.12 -7.92; Al 2.13 0.11 7.92; Cu -2.92 -2.23 -7.58; Cu -2.92 -2.23 7.58; Cu 3.08 -2.23 -7.58; Cu 3.08 -2.23 7.59; Al -0.87 -3.72 -7.91; Al -0.87 -3.72 7.91; Al -3.87 0.12 -7.92; Al -3.88 0.11 7.92; Al 2.13 -4.57 -7.24; Al 2.13 -4.57 7.24; Al -0.87 3.96 -7.92; Al -0.88 3.96 7.92; Al 5.13 -0.73 7.25; Al 5.13 -0.73 -7.25; Al 1.04 -2.23 9.11; Al 1.04 -2.23 -9.11; Al -1.96 1.62 9.11; Al -1.96 1.62 -9.11; Cu 0.08 0.12 9.47; Cu 0.08 0.12 -9.47; Cu 6.09 1.62 -7.58; Cu 6.08 1.62 7.58; Al -1.95 -1.39 -9.78; Al -1.96 -1.39 9.78; Al 4.04 1.62 9.10; Al 4.04 1.61 -9.11; Al 1.05 2.45 -9.78; Al 1.04 2.45 9.78; Cu -2.92 -3.72 -9.47; Cu -2.92 -3.72 9.47; Al -4.96 -2.23 9.11; Al -4.96 -2.23 -9.11; Cu 3.08 -3.72 -9.47; Cu 3.08 -3.73 9.47; Al 4.05 -1.39 -9.78; Al 4.04 -1.39 9.78; Al 2.18 0.12 10.91; Al 2.18 0.12 -10.92; Al 1.05 -5.23 -9.78; Al 1.04 -5.23 9.78; Cu 6.08 0.12 9.47; Cu 6.08 0.12 -9.47; Cu 0.05 -1.41 11.32; Cu 0.05 -1.41 -11.33; Al -0.82 -3.72 10.92; Al -0.82 -3.72 -10.92; Al -3.82 0.12 10.92; Al -3.82 0.12 -10.91; Al -0.82 3.96 -10.91; Al -0.82 3.96 10.92; Al -0.86 0.98 11.71; Al -0.86 0.98 -11.71; Cu -2.95 2.43 11.32; Cu -2.95 2.43 -11.33; Cu 3.05 2.43 11.32; Cu 3.05 2.43 -11.33; Al 2.15 -2.86 11.71; Al 2.15 -2.86 -11.71; Al -3.86 -2.86 11.71; Al -3.86 -2.86 -11.71; Al 5.15 0.98 11.71; Al 5.15 0.98 -11.71; Cu -5.96 -1.41 11.32; Cu -5.96 -1.41 -11.33; Al 1.09 -0.50 13.28; Al -1.84 -1.37 13.28; Al 1.16 2.47 13.28; Cu 0.12 -2.95 13.28; Cu -2.88 0.89 13.28; Cu 3.12 0.89 13.28; Al -1.92 3.34 13.28; Al 4.16 -1.37 13.28; Cu 0.12 4.73 13.28; Al -4.92 -0.50 13.28; Al 4.09 3.34 13.28; Al 1.16 -5.21 13.28"}, "run_times": ["relaxations with the learned potential PET-MAD, which propose the guest's sites, 3 runs (96 to 168 atoms): 66 to 307 s each on 16 vCPUs (AMD EPYC).", "r²SCAN relaxation, 10 runs (96 to 168 atoms): 78 to 258 s each on 8 vCPUs (AMD EPYC).", "r²SCAN single point, with a search for lower electronic states, in the DFT code, 2 runs (96 atoms): 289 to 375 s each on 8 vCPUs (AMD EPYC).", "PBEsol stresses of the perfect crystal, for its lattice, in the DFT code (6 atoms): 51 s on 16 vCPUs (AMD EPYC).", "PBEsol single point, with a search for lower electronic states, in the DFT code, 2 runs (96 atoms): 152 to 158 s each on 8 vCPUs (AMD EPYC).", "RPBE stresses of the perfect crystal, for its lattice, in the DFT code (6 atoms): 49 s on 16 vCPUs (AMD EPYC).", "RPBE single point, with a search for lower electronic states, in the DFT code, 2 runs (96 atoms): 117 to 138 s each on 8 vCPUs (AMD EPYC).", "r²SCAN single point, with a search for lower electronic states, in the DFT code, 5 runs (168 atoms): 26 to 44 s each on one H200.", "PBEsol single point, with a search for lower electronic states, in the DFT code, 4 runs (168 atoms): 16 to 25 s each on one H200.", "RPBE single point, with a search for lower electronic states, in the DFT code, 3 runs (168 atoms): 18 to 35 s each on one H200.", "RPBE single point, with a search for lower electronic states, in the DFT code (168 atoms): 28 s on one H100."]}